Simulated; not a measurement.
{"material": "amorphous SiO₂/largely crystalline HfO₂ with an oxide layer of 50% Ca and 50% Sc", "family": "dipole layers between amorphous silica and largely crystalline hafnia", "design": {"dopant": "Sc", "codopant": "Ca", "share": 50}, "added_cations_1e14_per_cm2": {"Ca": 3.63, "Sc": 3.63}, "method": "Learned potentials made this structure. NEP89 quenched the two films, and PET-MAD relaxed them, and then, with every mass set to 25 u, melted the middle of the stack at 5000 K, held it at 3200 K for 4.5 ps, cooled it to 1400 K in 9 ps and then to 100 K, and relaxed it. r²SCAN at 500 eV (PAW, Γ point, dipole correction) then relaxed it for up to 12 steps, towards 0.12 eV/Å. Atoms tagged 0 stayed where the potentials put them, and those tagged 2 moved as one body. The undoped stacks' and crystalline oxides' values were calculated beforehand in the DFT code, with the same PAW files. A threshold shift is the vacuum step of a blank, which is the same stack with a layer of HfO₂, less this stack's.", "check_against_measurements": "This method missed its check: for six elements, differences between mean shifts were 0.32 V off, where 0.25 was allowed and predicting no change gives 0.44. That supports a large change's direction, and not its size. The other quantities are unchecked. No measured shift was compared for Ca. Measured with Sc alone, in other stacks: −0.05 V for a whole film of its oxide, with fixed charge taken out (Adachi et al., ECS Transactions 11(4), 157, 2007).", "limits": "There is no silicon channel, gate metal or fixed charge, and the layer was put at the interface by hand. The potentials have no explicit long-range electrostatics. PET-MAD's energies favour large dipoles more than r²SCAN's do, so it probably exaggerates differences between layers. The slab's free faces can set its gap. The melt's height is fixed by an assumed volume for each oxide, which the added thickness mostly repeats.", "note": "This is one small glass. Its step scatters from glass to glass by 0.6 to 1.2 V, depending on the layer, so only the mean of many is a prediction. A state's shares are as the DFT code divides it among the atoms, and another division would give other shares.", "zero_of_the_shifts": "The blank only adds HfO₂ to HfO₂, which should shift nothing, yet its vacuum step lies 0.26 ± 0.05 V from that of the stack with no layer, for an unknown cause. So the zero of these shifts is unsure by about that much, and those from the blank were mostly more negative than the measured ones.", "threshold_shift_of_all_cells_V": {"mean": -0.496, "standard_error": 0.076, "cells": 128, "mean_from_the_stack_with_no_layer": -0.231}, "r2SCAN": {"vacuum_step_hafnia_less_silica_eV": -0.372, "slab_gap_eV": 4.418, "highest_filled_state_shares": {"Si": 0.0, "O": 0.95, "Hf": 0.05, "Ca": 0.0, "Sc": 0.0}, "lowest_empty_state_shares": {"Si": 0.02, "O": 0.45, "Hf": 0.41, "Ca": 0.01, "Sc": 0.1}, "threshold_shift_V": -1.72, "largest_force_left_eV_per_angstrom": 0.073, "dopants": {"Ca": {"effective_coordination_number": 5.17, "oxygen_bond_angstrom": 2.346, "share_of_its_oxygens_on_Si": 0.4, "share_of_its_oxygens_on_Hf": 0.55}, "Sc": {"effective_coordination_number": 5.1, "oxygen_bond_angstrom": 2.08, "share_of_its_oxygens_on_Si": 0.27, "share_of_its_oxygens_on_Hf": 0.67}}, "Si_O_Si_bridges": 44, "oxygens_on_one_Si": 8, "O_O_bonds": 0}, "structure_from_the_learned_potentials": {"cell_angstrom": [10.5, 10.5, 29.0], "elements": "Si O Si Si Si O O O O Si O O Si O O O O O Si O O Si O O Si Si O Si O Si O O O O Si O O Si O Si O O O Si Si O Si Si Si O Si O O O Si O O O O O O O O Si O O O O O Si O O O Hf Hf Hf Hf Hf Hf O Hf O Hf O O O O O Hf Hf O O O O Hf O O O Hf O O O O O Hf O O O O Hf Hf Hf Hf O O O O O O O O Hf O Hf O O O Hf O O O O Hf O O O O Hf O Hf O O Hf O Ca Ca O Ca O O O Sc Sc O O Ca O O Sc O O Sc", "tags": "111101100011101111100011001001100010010001111001001111000110010000110111121221211111212122211222211112121211212212112211112112211122112222221222111111111111111111", "positions_angstrom": [[10.094, 7.773, 12.121], [8.701, 8.349, 12.749], [7.324, 8.936, 12.02], [2.711, 7.94, 9.503], [8.864, 7.868, 6.554], [3.072, 9.98, 12.516], [2.466, 7.689, 11.081], [5.533, 2.681, 6.891], [7.373, 4.471, 6.251], [2.384, 2.802, 9.107], [9.121, 8.233, 15.741], [9.232, 3.94, 10.543], [5.519, 4.005, 11.682], [10.433, 10.126, 8.782], [2.786, 1.861, 13.567], [9.176, 1.396, 10.035], [9.752, 7.579, 10.516], [3.293, 1.681, 9.878], [8.326, 7.478, 9.648], [9.747, 3.645, 5.602], [7.304, 3.575, 8.695], [9.928, 2.061, 5.982], [6.458, 5.071, 12.354], [10.468, 6.319, 12.819], [4.35, 5.27, 9.011], [6.373, 3.944, 7.402], [3.284, 9.451, 9.44], [0.784, 9.171, 7.77], [3.167, 4.187, 8.892], [3.074, 3.458, 13.735], [3.06, 7.588, 13.634], [6.188, 0.344, 5.872], [8.029, 0.079, 7.718], [1.421, 7.861, 8.456], [2.386, 8.504, 12.497], [2.064, 2.247, 7.643], [4.922, 0.519, 8.225], [6.012, 0.98, 11.896], [10.311, 8.581, 6.633], [8.949, 4.845, 6.384], [3.718, 6.763, 9.091], [1.867, 4.458, 13.245], [6.228, 8.295, 12.981], [8.494, 4.543, 9.233], [4.123, 0.322, 9.591], [1.906, 10.106, 7.087], [2.13, 1.106, 6.51], [10.087, 2.535, 10.821], [5.07, 1.144, 6.725], [5.334, 5.141, 7.743], [3.657, 0.476, 13.665], [5.18, 0.167, 10.79], [4.233, 3.888, 12.671], [7.873, 5.931, 9.79], [7.746, 10.481, 6.112], [3.649, 1.097, 5.927], [9.071, 6.394, 5.879], [5.1, 4.736, 10.312], [6.209, 2.53, 11.474], [9.815, 1.931, 7.611], [0.899, 1.515, 5.512], [7.35, 0.078, 12.104], [9.45, 4.824, 7.941], [9.256, 0.728, 8.55], [8.181, 7.773, 8.039], [7.981, 8.925, 5.672], [1.309, 6.043, 15.364], [10.032, 2.381, 12.432], [8.751, 1.072, 5.395], [0.781, 5.42, 13.968], [7.328, 8.466, 10.457], [1.024, 2.814, 10.06], [2.133, 9.648, 18.677], [6.986, 9.227, 23.176], [6.799, 0.094, 19.42], [8.736, 6.643, 22.077], [5.233, 1.391, 22.074], [3.535, 6.024, 19.034], [5.233, 6.64, 22.078], [10.118, 8.747, 18.202], [6.833, 5.361, 19.388], [0.176, 3.614, 18.719], [8.701, 9.8, 16.995], [3.801, 7.302, 17.588], [1.732, 0.022, 23.546], [10.104, 4.469, 14.55], [10.488, 5.234, 21.598], [1.671, 6.397, 19.876], [10.485, 9.229, 23.177], [1.733, 6.641, 22.081], [10.481, 10.483, 21.593], [1.706, 1.221, 20.013], [2.493, 4.638, 17.673], [3.482, 10.478, 21.59], [10.485, 3.977, 23.179], [6.985, 2.504, 21.787], [1.732, 2.828, 23.602], [5.285, 6.703, 19.906], [9.035, 2.347, 18.446], [5.963, 3.342, 16.35], [9.131, 3.398, 16.626], [8.736, 8.078, 23.604], [10.288, 0.75, 17.806], [5.233, 0.019, 23.547], [4.12, 3.436, 17.17], [10.485, 7.76, 21.786], [8.969, 0.651, 15.334], [7.488, 5.922, 14.666], [8.732, 0.02, 23.551], [3.531, 0.421, 19.359], [8.735, 1.392, 22.076], [3.485, 9.227, 23.175], [0.384, 10.206, 19.424], [1.734, 8.081, 23.605], [7.762, 3.668, 19.122], [8.777, 0.982, 19.978], [6.986, 10.477, 21.591], [3.483, 7.753, 21.789], [5.054, 9.672, 18.659], [5.28, 1.342, 20.001], [3.509, 1.645, 17.699], [7.51, 4.546, 16.075], [10.484, 2.511, 21.784], [0.712, 4.253, 16.669], [7.524, 8.95, 18.558], [6.985, 7.754, 21.788], [8.731, 5.269, 23.548], [9.676, 2.3, 14.545], [8.667, 6.277, 19.947], [10.273, 5.866, 17.526], [5.234, 2.827, 23.601], [3.48, 5.226, 21.595], [10.425, 5.457, 19.481], [4.89, 4.484, 18.721], [6.982, 5.228, 21.593], [3.483, 2.504, 21.787], [5.232, 5.269, 23.551], [3.483, 3.976, 23.178], [8.736, 2.828, 23.604], [1.731, 1.393, 22.073], [0.903, 2.484, 15.682], [5.234, 8.078, 23.601], [6.984, 3.975, 23.176], [1.734, 5.27, 23.558], [5.071, 6.35, 13.577], [1.804, 0.517, 16.497], [7.508, 1.051, 17.728], [6.641, 1.236, 15.475], [5.348, 7.505, 15.523], [7.83, 3.08, 14.4], [6.989, 6.016, 17.49], [0.265, 7.622, 16.616], [5.848, 8.091, 17.563], [0.767, 8.773, 12.558], [3.68, 10.309, 15.118], [8.482, 4.714, 12.861], [1.59, 8.863, 15.962], [3.508, 3.812, 15.232], [7.291, 7.947, 14.821], [5.222, 0.937, 13.335], [6.842, 9.45, 16.114], [3.378, 8.207, 15.622]]}, "structure_after_r2SCAN": {"cell_angstrom": [10.5, 10.5, 29.0], "elements": "Si O Si Si Si O O O O Si O O Si O O O O O Si O O Si O O Si Si O Si O Si O O O O Si O O Si O Si O O O Si Si O Si Si Si O Si O O O Si O O O O O O O O Si O O O O O Si O O O Hf Hf Hf Hf Hf Hf O Hf O Hf O O O O O Hf Hf O O O O Hf O O O Hf O O O O O Hf O O O O Hf Hf Hf Hf O O O O O O O O Hf O Hf O O O Hf O O O O Hf O O O O Hf O Hf O O Hf O Ca Ca O Ca O O O Sc Sc O O Ca O O Sc O O Sc", "tags": "111101100011101111100011001001100010010001111001001111000110010000110111121221211111212122211222211112121211212212112211112112211122112222221222111111111111111111", "positions_angstrom": [[10.011, 7.869, 12.024], [8.594, 8.349, 12.657], [7.2, 8.924, 11.972], [2.703, 7.938, 9.487], [8.864, 7.868, 6.554], [2.982, 10.045, 12.443], [2.399, 7.722, 11.049], [5.533, 2.681, 6.891], [7.373, 4.471, 6.251], [2.384, 2.802, 9.107], [8.893, 8.394, 15.601], [9.224, 3.944, 10.54], [5.37, 3.933, 11.628], [10.433, 10.126, 8.782], [2.634, 1.89, 13.622], [9.153, 1.403, 10.019], [9.702, 7.695, 10.42], [3.273, 1.663, 9.867], [8.265, 7.496, 9.635], [9.747, 3.645, 5.602], [7.304, 3.575, 8.695], [9.928, 2.061, 5.982], [6.133, 4.958, 12.537], [10.402, 6.413, 12.665], [4.35, 5.27, 9.011], [6.373, 3.944, 7.402], [3.27, 9.445, 9.394], [0.784, 9.171, 7.77], [3.167, 4.187, 8.892], [2.931, 3.499, 13.542], [2.898, 7.646, 13.58], [6.188, 0.344, 5.872], [8.029, 0.079, 7.718], [1.421, 7.861, 8.456], [2.279, 8.576, 12.434], [2.064, 2.247, 7.643], [4.922, 0.519, 8.225], [5.946, 0.983, 11.861], [10.311, 8.581, 6.633], [8.949, 4.845, 6.384], [3.718, 6.763, 9.091], [1.741, 4.527, 13.09], [6.096, 8.262, 12.907], [8.491, 4.548, 9.238], [4.1, 0.308, 9.574], [1.906, 10.106, 7.087], [2.13, 1.106, 6.51], [10.081, 2.541, 10.795], [5.07, 1.144, 6.725], [5.334, 5.141, 7.743], [3.542, 0.529, 13.614], [5.144, 0.123, 10.771], [3.922, 3.632, 12.264], [7.872, 5.934, 9.82], [7.746, 10.481, 6.112], [3.649, 1.097, 5.927], [9.071, 6.394, 5.879], [5.187, 4.759, 10.258], [6.174, 2.513, 11.396], [9.815, 1.931, 7.611], [0.899, 1.515, 5.512], [7.261, 0.064, 12.111], [9.45, 4.824, 7.941], [9.256, 0.728, 8.55], [8.181, 7.773, 8.039], [7.981, 8.925, 5.672], [1.167, 6.154, 15.218], [10.065, 2.33, 12.382], [8.751, 1.072, 5.395], [0.675, 5.51, 13.812], [7.212, 8.454, 10.407], [1.01, 2.832, 10.021], [1.948, 9.884, 18.443], [6.707, 9.523, 22.946], [6.55, 0.38, 19.21], [8.457, 6.939, 21.847], [4.954, 1.688, 21.845], [3.261, 6.193, 18.867], [4.954, 6.937, 21.848], [9.938, 8.884, 18.032], [6.555, 5.612, 19.199], [-0.036, 3.859, 18.582], [8.496, 9.954, 16.851], [3.511, 7.501, 17.469], [1.453, 0.318, 23.316], [9.98, 4.582, 14.374], [10.21, 5.531, 21.368], [1.377, 6.652, 19.62], [10.206, 9.526, 22.947], [1.454, 6.938, 21.852], [10.202, 10.78, 21.363], [1.454, 1.457, 19.775], [2.312, 4.833, 17.452], [3.203, 10.775, 21.361], [10.206, 4.274, 22.949], [6.706, 2.8, 21.557], [1.453, 3.124, 23.372], [5.019, 6.956, 19.678], [8.876, 2.548, 18.246], [5.832, 3.553, 16.225], [9.045, 3.445, 16.387], [8.456, 8.375, 23.374], [10.062, 0.916, 17.671], [4.954, 0.316, 23.318], [3.951, 3.663, 16.943], [10.206, 8.056, 21.557], [8.842, 0.753, 15.206], [7.315, 6.016, 14.686], [8.453, 0.317, 23.322], [3.309, 0.71, 19.14], [8.456, 1.688, 21.847], [3.206, 9.524, 22.945], [0.223, 10.355, 19.23], [1.455, 8.378, 23.376], [7.59, 4.089, 18.441], [8.441, 1.36, 19.802], [6.707, 10.774, 21.361], [3.204, 8.05, 21.56], [4.813, 9.935, 18.507], [5.024, 1.659, 19.772], [3.314, 1.886, 17.448], [7.402, 4.726, 16.183], [10.205, 2.808, 21.554], [0.518, 4.406, 16.498], [7.315, 9.216, 18.461], [6.706, 8.05, 21.558], [8.452, 5.566, 23.319], [9.544, 2.4, 14.426], [8.385, 6.532, 19.741], [9.891, 5.988, 17.245], [4.955, 3.124, 23.371], [3.201, 5.523, 21.365], [10.13, 5.73, 19.239], [4.673, 4.682, 18.539], [6.703, 5.524, 21.363], [3.204, 2.801, 21.558], [4.953, 5.565, 23.321], [3.204, 4.272, 22.949], [8.457, 3.125, 23.374], [1.452, 1.69, 21.843], [0.833, 2.668, 15.56], [4.956, 8.375, 23.372], [6.705, 4.272, 22.947], [1.455, 5.567, 23.328], [4.836, 6.297, 13.71], [1.62, 0.662, 16.289], [7.322, 1.28, 17.524], [6.518, 1.435, 15.321], [5.116, 7.656, 15.466], [7.726, 3.155, 14.248], [6.708, 6.387, 17.368], [0.034, 7.763, 16.413], [5.605, 8.309, 17.475], [0.668, 8.89, 12.456], [3.552, 10.353, 15.057], [8.237, 4.903, 12.876], [1.331, 9.017, 15.728], [3.555, 4.074, 14.911], [7.042, 8.036, 14.79], [5.096, 1.001, 13.268], [6.634, 9.618, 16.007], [3.146, 8.324, 15.543]]}, "run_times": ["melt and quench of 2 cells with the learned potential PET-MAD, 64 runs (162 atoms): 2,606 to 8,072 s each on 4 vCPUs (AMD EPYC, Intel Xeon).", "r²SCAN relaxation, 128 runs (162 atoms): 84 to 991 s each on 16 vCPUs (AMD EPYC, Intel Xeon).", "HSE06 single point, 4 runs (162 atoms): 425 to 813 s each on 16 vCPUs (AMD EPYC, Intel Xeon)."]}